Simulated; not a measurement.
{"material": "Si₀.₅₉₃₇₅Ge₀.₂₈₁₂₅Sn₀.₁₂₅/Ge on Si₀.₂₅Ge₀.₇₅(001)", "family": "junctions of silicon, germanium and tin", "design": {"substrate": "Si0.25Ge0.75", "face": "001", "first": "Si0.59375Ge0.28125Sn0.125", "second": "Ge"}, "junction": "Si₀.₅₉₃₇₅Ge₀.₂₈₁₂₅Sn₀.₁₂₅/Ge on Si₀.₂₅Ge₀.₇₅(001)", "substrate": "Si0.25Ge0.75", "face": "001", "method": "VASP. Each layer is strained to the substrate's lattice and relaxed in r²SCAN+rVV10. Its band edges are HSE06's, plus the shift that spin–orbit coupling gives the valence edge in r²SCAN. A superlattice of the two, relaxed in r²SCAN, lines them up. An alloy's conduction edge is the centre of its lowest unfolded valley. Its valence edge comes from the centre of its cell's three top levels, split again by the standard three-band formula, with its parents' calculated splitting under this strain and the cell's own strength of spin–orbit coupling.", "check_against_measurements": {"summary": "Against 19 measured junctions on (001), the barrier for holes missed by 0.10 eV on average, which passed narrowly. Most were measured by only one laboratory each, 17 have pure silicon as one side, and only three differ in tin, by up to 10%. The four barriers for electrons all join silicon to alloys with at most 35% germanium, so those in germanium-rich or tin alloys are unchecked, as are junctions of germanium with its tin alloys, the (110) face and the gaps.", "properties": {"barrier for holes": {"bar": "met", "least_change_taken_as_resolved": "0.2 eV"}, "barrier for electrons": {"bar": "missed, with only four measured junctions against the six needed, though those were 0.05 eV off on average", "least_change_taken_as_resolved": "0.2 eV"}}}, "limits": "The atoms are at rest and the interfaces abrupt. Each layer is taken as coherent and uniform, whether or not it could be grown so. This method's gaps are mostly too small, by up to about 0.3 eV in cubic III–V compounds, 0.5 in cubic II–VI ones and 0.9 in ZnO, so it can close a narrow gap that is really open. Against the centre of the top levels in cells of 256 atoms, in r²SCAN without spin–orbit coupling, an alloy's valence edge was mostly within 0.04 eV, but up to 0.12 too low in alloys of very unlike anions, whose highest, partly localised level lay up to 0.18 above it. The small cell also mixes the valleys, so the conduction edge can lie 0.3 eV above the cell's lowest level, and is then uncertain by about 0.1.", "definition": "A barrier is the step in energy that a carrier meets in passing from the first layer into the second, as the mean of the superlattice's two interfaces. For electrons it is the second layer's conduction edge less the first's, and for holes the first layer's valence edge less the second's.", "barriers_eV": {"HSE06": {"electrons": 0.208, "holes": -0.308}, "HSE06 with spin–orbit coupling": {"electrons": 0.208, "holes": -0.326}}, "alignment_as_calculated": "of type II, with electrons in the first layer and holes in the second, whose edges lie 0.50 eV apart", "first_layer": {"material": "Si0.59375Ge0.28125Sn0.125", "cell": "one special quasirandom structure of 32 atoms", "unstrained_a_by_Vegards_law_A": 5.631, "mean_strain_in_plane_percent": -0.62, "strain_along_growth_axis_percent": 0.25, "mean_tensile_stress_in_plane_GPa": -0.8, "mean_bond_lengths_A": {"Ge–Ge": 2.465, "Ge–Sn": 2.574, "Si–Ge": 2.404, "Si–Si": 2.369, "Si–Sn": 2.538, "Sn–Sn": 2.703}, "band_gap_eV": {"HSE06": 0.901, "HSE06 with spin–orbit coupling": 0.822}, "HSE06_valleys_above_conduction_edge_eV": {"Δ": [0.02, 0.02, 0.0], "X": [0.06, 0.09, 0.04], "L": [0.46, 0.41, 0.45, 0.46], "Γ": [1.37]}, "splitting_of_top_two_valence_bands_from_its_parents_under_this_strain_eV": 0.051, "small_cells_own_highest_level_above_the_valence_edge_eV": 0.048, "structure_before_relaxing": {"cell_A": [[7.914, 0.0, 0.0], [0.0, 7.914, 0.0], [0.0, 0.0, 11.328]], "symbols": ["Si", "Si", "Si", "Sn", "Si", "Ge", "Sn", "Sn", "Ge", "Si", "Si", "Si", "Si", "Si", "Si", "Ge", "Si", "Si", "Ge", "Si", "Si", "Ge", "Si", "Ge", "Sn", "Si", "Si", "Si", "Ge", "Ge", "Ge", "Si"], "positions_A": [[0.0, 0.0, 0.708], [1.978, 0.0, 2.124], [1.978, 1.978, 3.54], [0.0, 1.978, 4.956], [0.0, 0.0, 6.372], [1.978, 0.0, 7.788], [1.978, 1.978, 9.204], [0.0, 1.978, 10.62], [0.0, 3.957, 0.708], [1.978, 3.957, 2.124], [1.978, 5.935, 3.54], [0.0, 5.935, 4.956], [0.0, 3.957, 6.372], [1.978, 3.957, 7.788], [1.978, 5.935, 9.204], [0.0, 5.935, 10.62], [3.957, 0.0, 0.708], [5.935, 0.0, 2.124], [5.935, 1.978, 3.54], [3.957, 1.978, 4.956], [3.957, 0.0, 6.372], [5.935, 0.0, 7.788], [5.935, 1.978, 9.204], [3.957, 1.978, 10.62], [3.957, 3.957, 0.708], [5.935, 3.957, 2.124], [5.935, 5.935, 3.54], [3.957, 5.935, 4.956], [3.957, 3.957, 6.372], [5.935, 3.957, 7.788], [5.935, 5.935, 9.204], [3.957, 5.935, 10.62]]}, "structure_after_relaxing": {"cell_A": [[7.914, 0.0, 0.0], [0.0, 7.914, 0.0], [0.0, 0.0, 11.29]], "symbols": ["Si", "Si", "Si", "Sn", "Si", "Ge", "Sn", "Sn", "Ge", "Si", "Si", "Si", "Si", "Si", "Si", "Ge", "Si", "Si", "Ge", "Si", "Si", "Ge", "Si", "Ge", "Sn", "Si", "Si", "Si", "Ge", "Ge", "Ge", "Si"], "positions_A": [[0.002, -0.108, 0.862], [2.015, -0.041, 2.132], [2.075, 1.949, 3.456], [0.033, 1.973, 4.974], [-0.018, -0.137, 6.366], [1.994, -0.152, 7.621], [2.035, 1.983, 9.041], [-0.099, 1.961, 10.7], [-0.001, 4.07, 0.879], [1.941, 3.986, 2.259], [1.982, 5.956, 3.583], [-0.018, 5.953, 4.927], [0.007, 4.106, 6.397], [1.985, 4.123, 7.681], [2.004, 5.949, 9.164], [0.035, 5.968, 10.614], [3.968, -0.074, 0.724], [5.91, -0.091, 2.128], [5.843, 1.951, 3.461], [3.925, 1.955, 4.908], [3.962, -0.031, 6.243], [5.911, -0.016, 7.694], [5.878, 1.948, 9.074], [4.066, 1.85, 10.59], [3.966, 4.009, 0.717], [5.981, 4.029, 2.252], [5.933, 5.952, 3.584], [3.972, 5.965, 4.884], [3.937, 3.997, 6.265], [5.917, 3.972, 7.756], [5.907, 5.965, 9.199], [3.92, 6.047, 10.512]]}}, "second_layer": {"material": "Ge", "cell": "four atoms", "unstrained_a_by_Vegards_law_A": 5.65, "mean_strain_in_plane_percent": -0.96, "strain_along_growth_axis_percent": 0.76, "mean_tensile_stress_in_plane_GPa": -1.5, "mean_bond_lengths_A": {"Ge–Ge": 2.437}, "band_gap_eV": {"HSE06": 0.8, "HSE06 with spin–orbit coupling": 0.704}, "HSE06_valleys_above_conduction_edge_eV": {"L": [0.0, 0.0, 0.0, 0.0], "Δ": [0.13, 0.13, 0.3], "Γ": [0.17], "X": [0.34, 0.34, 0.48]}, "r2SCAN_splitting_of_top_two_valence_bands_eV": 0.078, "structure_before_relaxing": {"cell_A": [[3.957, 0.0, 0.0], [0.0, 3.957, 0.0], [0.0, 0.0, 5.701]], "symbols": ["Ge", "Ge", "Ge", "Ge"], "positions_A": [[0.0, 0.0, 0.713], [1.978, 0.0, 2.138], [1.978, 1.978, 3.563], [0.0, 1.978, 4.989]]}, "structure_after_relaxing": {"cell_A": [[3.957, 0.0, 0.0], [0.0, 3.957, 0.0], [0.0, 0.0, 5.693]], "symbols": ["Ge", "Ge", "Ge", "Ge"], "positions_A": [[0.0, -0.0, 0.712], [1.978, 0.0, 2.135], [1.978, 1.978, 3.558], [-0.0, 1.978, 4.981]]}}, "superlattice_before_relaxing": {"cell_A": [[7.914, 0.0, 0.0], [0.0, 7.914, 0.0], [0.0, 0.0, 34.014]], "symbols": ["Si", "Si", "Si", "Sn", "Si", "Ge", "Sn", "Sn", "Ge", "Si", "Si", "Si", "Si", "Si", "Si", "Ge", "Si", "Si", "Ge", "Si", "Si", "Ge", "Si", "Ge", "Sn", "Si", "Si", "Si", "Ge", "Ge", "Ge", "Si", "Si", "Si", "Si", "Sn", "Ge", "Si", "Si", "Si", "Si", "Si", "Ge", "Si", "Sn", "Si", "Si", "Si", "Ge", "Ge", "Ge", "Ge", "Ge", "Ge", "Ge", "Ge", "Ge", "Ge", "Ge", "Ge", "Ge", "Ge", "Ge", "Ge", "Ge", "Ge", "Ge", "Ge", "Ge", "Ge", "Ge", "Ge", "Ge", "Ge", "Ge", "Ge", "Ge", "Ge", "Ge", "Ge", "Ge", "Ge", "Ge", "Ge", "Ge", "Ge", "Ge", "Ge", "Ge", "Ge", "Ge", "Ge", "Ge", "Ge", "Ge", "Ge"], "positions_A": [[0.002, 7.806, 0.862], [2.015, 7.873, 2.132], [2.075, 1.949, 3.456], [0.033, 1.973, 4.974], [7.896, 7.777, 6.366], [1.994, 7.761, 7.621], [2.035, 1.983, 9.041], [7.815, 1.961, 10.7], [7.913, 4.07, 0.879], [1.941, 3.986, 2.259], [1.982, 5.956, 3.583], [7.896, 5.953, 4.927], [0.007, 4.106, 6.397], [1.985, 4.123, 7.681], [2.004, 5.949, 9.164], [0.035, 5.968, 10.614], [3.968, 7.84, 0.724], [5.91, 7.823, 2.128], [5.843, 1.951, 3.461], [3.925, 1.955, 4.908], [3.962, 7.883, 6.243], [5.911, 7.898, 7.694], [5.878, 1.948, 9.074], [4.066, 1.85, 10.59], [3.966, 4.009, 0.717], [5.981, 4.029, 2.252], [5.933, 5.952, 3.584], [3.972, 5.965, 4.884], [3.937, 3.997, 6.265], [5.917, 3.972, 7.756], [5.907, 5.965, 9.199], [3.92, 6.047, 10.512], [0.002, 7.806, 12.152], [2.015, 7.873, 13.422], [2.075, 1.949, 14.746], [0.033, 1.973, 16.264], [7.913, 4.07, 12.17], [1.941, 3.986, 13.549], [1.982, 5.956, 14.873], [7.896, 5.953, 16.217], [3.968, 7.84, 12.015], [5.91, 7.823, 13.418], [5.843, 1.951, 14.751], [3.925, 1.955, 16.198], [3.966, 4.009, 12.007], [5.981, 4.029, 13.542], [5.933, 5.952, 14.874], [3.972, 5.965, 16.174], [0.0, 0.0, 17.647], [1.978, 0.0, 19.07], [1.978, 1.978, 20.493], [0.0, 1.978, 21.917], [0.0, 0.0, 23.34], [1.978, 0.0, 24.763], [1.978, 1.978, 26.186], [0.0, 1.978, 27.609], [0.0, 0.0, 29.033], [1.978, 0.0, 30.456], [1.978, 1.978, 31.879], [0.0, 1.978, 33.302], [0.0, 3.957, 17.647], [1.978, 3.957, 19.07], [1.978, 5.935, 20.493], [0.0, 5.935, 21.917], [0.0, 3.957, 23.34], [1.978, 3.957, 24.763], [1.978, 5.935, 26.186], [0.0, 5.935, 27.609], [0.0, 3.957, 29.033], [1.978, 3.957, 30.456], [1.978, 5.935, 31.879], [0.0, 5.935, 33.302], [3.957, 0.0, 17.647], [5.935, 0.0, 19.07], [5.935, 1.978, 20.493], [3.957, 1.978, 21.917], [3.957, 0.0, 23.34], [5.935, 0.0, 24.763], [5.935, 1.978, 26.186], [3.957, 1.978, 27.609], [3.957, 0.0, 29.033], [5.935, 0.0, 30.456], [5.935, 1.978, 31.879], [3.957, 1.978, 33.302], [3.957, 3.957, 17.647], [5.935, 3.957, 19.07], [5.935, 5.935, 20.493], [3.957, 5.935, 21.917], [3.957, 3.957, 23.34], [5.935, 3.957, 24.763], [5.935, 5.935, 26.186], [3.957, 5.935, 27.609], [3.957, 3.957, 29.033], [5.935, 3.957, 30.456], [5.935, 5.935, 31.879], [3.957, 5.935, 33.302]]}, "superlattice_after_relaxing": {"cell_A": [[7.914, 0.0, 0.0], [0.0, 7.914, 0.0], [0.0, 0.0, 34.014]], "symbols": ["Si", "Si", "Si", "Sn", "Si", "Ge", "Sn", "Sn", "Ge", "Si", "Si", "Si", "Si", "Si", "Si", "Ge", "Si", "Si", "Ge", "Si", "Si", "Ge", "Si", "Ge", "Sn", "Si", "Si", "Si", "Ge", "Ge", "Ge", "Si", "Si", "Si", "Si", "Sn", "Ge", "Si", "Si", "Si", "Si", "Si", "Ge", "Si", "Sn", "Si", "Si", "Si", "Ge", "Ge", "Ge", "Ge", "Ge", "Ge", "Ge", "Ge", "Ge", "Ge", "Ge", "Ge", "Ge", "Ge", "Ge", "Ge", "Ge", "Ge", "Ge", "Ge", "Ge", "Ge", "Ge", "Ge", "Ge", "Ge", "Ge", "Ge", "Ge", "Ge", "Ge", "Ge", "Ge", "Ge", "Ge", "Ge", "Ge", "Ge", "Ge", "Ge", "Ge", "Ge", "Ge", "Ge", "Ge", "Ge", "Ge", "Ge"], "positions_A": [[0.006, 7.916, 0.798], [1.992, 7.894, 2.127], [2.074, 1.955, 3.461], [0.038, 1.976, 4.982], [7.894, 7.774, 6.358], [1.999, 7.756, 7.604], [2.036, 1.986, 9.023], [7.814, 1.957, 10.691], [7.926, 3.955, 0.814], [1.918, 3.979, 2.254], [1.954, 5.963, 3.559], [7.884, 5.957, 4.91], [0.004, 4.115, 6.386], [1.986, 4.131, 7.662], [2.005, 5.947, 9.151], [0.037, 5.966, 10.6], [3.954, 7.882, 0.757], [5.925, 7.882, 2.103], [5.845, 1.96, 3.483], [3.921, 1.958, 4.908], [3.965, 7.874, 6.216], [5.907, 7.895, 7.68], [5.876, 1.948, 9.059], [4.067, 1.852, 10.579], [3.949, 3.996, 0.737], [6.001, 3.99, 2.216], [5.957, 5.956, 3.513], [3.979, 5.967, 4.824], [3.938, 4.011, 6.24], [5.915, 3.976, 7.742], [5.907, 5.964, 9.187], [3.92, 6.041, 10.496], [0.002, 7.798, 12.146], [2.026, 7.867, 13.406], [2.079, 1.942, 14.725], [0.022, 1.937, 16.213], [7.91, 4.073, 12.161], [1.939, 3.984, 13.538], [1.992, 5.955, 14.863], [7.926, 5.968, 16.216], [3.969, 7.832, 11.994], [5.902, 7.806, 13.405], [5.839, 1.94, 14.711], [3.936, 1.964, 16.161], [3.971, 4.012, 12.003], [5.983, 4.044, 13.547], [5.928, 5.96, 14.908], [3.949, 5.941, 16.214], [0.006, -0.124, 17.73], [2.011, -0.023, 19.086], [1.978, 1.982, 20.474], [-0.002, 1.978, 21.904], [-0.002, -0.003, 23.337], [1.975, 0.004, 24.779], [1.98, 1.986, 26.206], [0.0, 1.997, 27.621], [-0.001, 0.006, 29.006], [1.945, 0.007, 30.451], [1.96, 1.947, 31.922], [0.005, 1.95, 33.401], [0.006, 4.07, 17.659], [2.0, 3.975, 19.055], [2.016, 5.926, 20.518], [-0.004, 5.932, 21.899], [-0.002, 3.956, 23.336], [1.978, 3.952, 24.769], [1.983, 5.928, 26.201], [0.0, 5.92, 27.623], [0.0, 3.954, 29.079], [1.976, 3.952, 30.518], [1.944, 5.968, 31.898], [0.008, 5.965, 33.401], [3.947, 0.005, 17.583], [5.9, -0.022, 19.069], [5.935, 1.982, 20.464], [3.959, 1.981, 21.903], [3.959, 0.013, 23.357], [5.939, 0.004, 24.781], [5.936, 1.986, 26.207], [3.958, 1.984, 27.641], [3.96, 0.001, 29.067], [5.971, 0.005, 30.459], [5.956, 1.949, 31.93], [3.954, 1.858, 33.316], [3.948, 3.945, 17.562], [5.912, 3.973, 19.039], [5.896, 5.926, 20.505], [3.96, 5.929, 21.968], [3.959, 3.94, 23.356], [5.937, 3.952, 24.772], [5.933, 5.928, 26.201], [3.958, 5.931, 27.641], [3.959, 3.957, 29.086], [5.941, 3.953, 30.523], [5.972, 5.966, 31.91], [3.953, 6.065, 33.248]]}, "run_times": ["r²SCAN+rVV10 relaxation of a strained layer in VASP, 2 runs (4 to 32 atoms): 183 to 1,297 s each on 16 vCPUs (Intel Xeon).", "r²SCAN and HSE06 levels of a strained layer in VASP, 2 runs (4 to 32 atoms): 183 to 986 s each on 16 vCPUs (AMD EPYC, Intel Xeon).", "r²SCAN levels of a strained layer, without and with spin–orbit coupling, in VASP, 2 runs (4 to 32 atoms): 90 to 448 s each on 16 vCPUs (AMD EPYC, Intel Xeon).", "r²SCAN relaxation of the superlattice in VASP (96 atoms): 1,827 s on 60 vCPUs (Intel Xeon)."]}